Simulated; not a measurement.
{"formula": "MgIrZnSi", "space_group": "P6_3mc", "property": "relaxed structure and formation energy", "method": {"name": "r²SCAN", "program": "our DFT code", "known_error": "On alloys and other crystals with few anions or none in our tests, it missed measured formation enthalpies by 0.05 eV per atom and volumes by 1.5% on average. Its competing phases and elements may have used any of our builds. Put on one zero, their energies agreed within 0.13 meV per atom in nine of ten, but about one magnetic run in fifty ended in another state."}, "notes": ["A learned potential took the relaxation's first steps, and DFT finished it. No distortion of lower symmetry was looked for, except any that an order of spins or orbitals brings, so the crystal may be unstable against one.", "The values with spin–orbit coupling rest on a further run, with no atom moved. All the others leave it out. In our tests on six compounds, our DFT code and VASP differed by 0.01 eV per atom on average in the coupling's effect on the formation energy.", "The hull is built from a list of measured and predicted phases of these elements, in the same method. Most of those were relaxed by a learned potential and then loosely by DFT, which in a few left the potential's cell as it was.", "In our tests the cohesive energies of 22 transition metals missed by 0.4 eV per atom on average, and a compound carries its elements' errors in proportion.", "The states at the Fermi level are averaged over about 0.1 eV.", "The formation energy is relative to hcp Mg, fcc Ir, hcp Zn and diamond Si.", "Our list of phases has no other structure of this formula, so none was compared."], "values": {"formation_energy_eV_per_atom": -0.582, "energy_above_hull_meV_per_atom": 0, "cohesive_energy_eV_per_atom": 4.33, "band_gap_eV": 0.0, "states_at_fermi_level_per_eV_per_atom": 0.17, "unenhanced_sommerfeld_coefficient_mJ_per_K2_per_mol_of_atoms": 0.39, "density_g_per_cm3": 8.32, "volume_Å3_per_atom": 15.46, "magnetic_order": "none", "formation_energy_with_spin_orbit_eV_per_atom": -0.571, "band_gap_with_spin_orbit_eV": 0.0, "states_at_fermi_level_with_spin_orbit_per_eV_per_atom": 0.18, "dimensions_of_bonding": 3, "is_polar": true, "nearest_neighbours_Å": {"Ir–Si": 2.37, "Mg–Zn": 2.71}, "neighbours": {"Mg": "4 Zn (3 at 2.71 and 1 at 2.93 Å), 4 Ir (1 at 2.76 and 3 at 2.79 Å) and 3 Si at 2.85 Å", "Ir": "3 Si at 2.37 Å, 4 Mg (1 at 2.76 and 3 at 2.79 Å) and 4 Zn (3 at 2.77 and 1 at 2.80 Å)", "Zn": "4 Mg (3 at 2.71 and 1 at 2.93 Å), 3 Si at 2.72 Å and 4 Ir (3 at 2.77 and 1 at 2.80 Å)", "Si": "3 Ir at 2.37 Å, 3 Zn at 2.72 Å and 3 Mg at 2.85 Å"}, "lowest_mixture_of_other_formulas": [{"formula": "MgIrSi", "space_group": "Pnma", "share_of_atoms": 0.68, "formation_energy_eV_per_atom": -0.757, "structure_is_from": "OQMD"}, {"formula": "Mg2Zn11", "space_group": "Pm-3", "share_of_atoms": 0.152, "formation_energy_eV_per_atom": -0.084, "structure_is_from": "the Materials Project"}, {"formula": "IrZn13", "space_group": "C2/m", "share_of_atoms": 0.131, "formation_energy_eV_per_atom": -0.122, "structure_is_by_analogy": true}, {"formula": "Ir3Si5", "space_group": "P2_1/c", "share_of_atoms": 0.037, "formation_energy_eV_per_atom": -0.666, "structure_is_from": "the Materials Project"}], "energy_above_that_mixture_meV_per_atom": -14}, "structure": {"cell": {"a": 4.101, "c": 8.492}, "sites": [["Mg", "2b", "1/3", "2/3", 0], ["Ir", "2b", "1/3", "2/3", 0.3255], ["Zn", "2b", "1/3", "2/3", 0.6554], ["Si", "2a", 0, 0, 0.3139]], "relaxed_in": "r²SCAN", "before_relaxation": {"source": "a calculated one from the Open Quantum Materials Database", "space_group": "P6_3mc", "cell": {"a": 4.129, "c": 8.542}, "sites": [["Mg", "2b", "1/3", "2/3", 0], ["Ir", "2b", "1/3", "2/3", 0.3255], ["Zn", "2b", "1/3", "2/3", 0.654], ["Si", "2a", 0, 0, 0.3155]]}}, "notes_on_the_results": {"notes": ["No lower state came from starting with parallel spins."]}, "run_times": {"relaxation_and_ground_state": ["The learned potential PET-MAD, first guess at the structure, which DFT may not use (8 atoms): 12 s on 4 vCPUs (AMD EPYC).", "Our DFT code, r²SCAN single point, 5 runs (8 atoms): from 10 s (108 k-points, spin-polarised) to 17 s (864 k-points) on 4 vCPUs (AMD EPYC), summing to 66 s.", "Our DFT code, r²SCAN relaxation (8 atoms, 405 k-points, 6 steps): 15 s on 4 vCPUs (AMD EPYC).", "Our DFT code, r²SCAN single point with band energies (8 atoms, 500 k-points, bands at 158 k-points): 22 s on 4 vCPUs (AMD EPYC).", "Our DFT code, r²SCAN single point with density of states (8 atoms, 196 k-points, 1,568-point k-mesh for the density of states): 17 s on 4 vCPUs (AMD EPYC).", "Our DFT code, r²SCAN+SOC single point with density of states (8 atoms, 196 k-points, 1,568-point k-mesh for the density of states): 15 s on 16 vCPUs (AMD EPYC).", "Together these used 13 vCPU-minutes."]}}